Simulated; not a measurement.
{"formula": "C18H12CuIN6S2", "space_group": "P-1", "property": "spin–orbit splittings at the band edges", "method": {"name": "r²SCAN with spin–orbit coupling", "program": "dft", "known_error": "In our tests on 11 semiconductors with no atom heavier than tellurium, r²SCAN's split-off energies were typically 5% under the measured ones (in Carrier and Wei, arXiv:cond-mat/0403409), while its gaps are usually too narrow, and its spin splittings have had only one test against measurement (Sakano et al., arXiv:1205.3005)."}, "notes": ["The bands, and so the gap, were made self-consistent with spin–orbit coupling, with no atom moved.", "The crystal has an inversion, which with time reversal keeps every level twofold, so no band's spins are split.", "Coordinates of k are in the reciprocal axes of the conventional cell.", "The remaining notes are on the crystal's structure and ground state.", "r²SCAN binds monovalent Cu in halides too weakly against divalent Cu and the metal, by 0.3 to 0.5 eV for each Cu atom in our tests against measurement. So it makes the real CuCl, CuBr and CuI unstable, and halides with less Cu too stable.", "r²SCAN+rVV10 puts Cu's and Ag's filled d levels too high, so such a compound's gap is typically 0.6 to 1.1 eV too narrow, and can close."], "caution": "Some of these results are doubtful; see the notes after them.", "structure": {"cell": {"a": 8.398, "b": 10.652, "c": 11.77, "alpha": 99.32, "beta": 107.79, "gamma": 96.82}, "sites": [["Cu", "2i", 0.1124, 0.074, 0.0987], ["C", "2i", 0.051, 0.3199, 0.2124], ["C", "2i", 0.0588, 0.6837, 0.5091], ["C", "2i", 0.0581, 0.4522, 0.2405], ["C", "2i", 0.1016, 0.7653, 0.4384], ["C", "2i", 0.1297, 0.5301, 0.1788], ["C", "2i", 0.1847, 0.339, 0.0708], ["C", "2i", 0.1944, 0.4727, 0.0913], ["C", "2i", 0.2245, 0.9216, 0.2847], ["C", "2i", 0.2686, 0.7793, 0.4366], ["C", "2i", 0.2703, 0.5465, 0.0195], ["C", "2i", 0.3228, 0.639, 0.5645], ["C", "2i", 0.3208, 0.6805, 0.051], ["C", "2i", 0.3334, 0.8642, 0.3673], ["C", "2i", 0.3564, 0.5455, 0.8546], ["C", "2i", 0.3895, 0.7388, 0.9754], ["C", "2i", 0.4449, 0.0276, 0.2391], ["C", "2i", 0.4378, 0.0268, 0.6816], ["C", "2i", 0.4931, 0.1098, 0.6168], ["N", "2i", 0.1142, 0.2634, 0.1292], ["N", "2i", 0.1685, 0.6197, 0.5737], ["N", "2i", 0.2773, 0.0013, 0.2209], ["N", "2i", 0.2906, 0.4783, 0.9201], ["N", "2i", 0.3793, 0.7148, 0.5004], ["N", "2i", 0.4067, 0.672, 0.8746], ["H", "2i", -0.0102, 0.2551, 0.2549], ["H", "2i", 0.002, 0.4914, 0.307], ["H", "2i", 0.008, 0.815, 0.3875], ["H", "2i", 0.0691, 0.3323, 0.4864], ["H", "2i", 0.088, 0.9031, 0.2653], ["H", "2i", 0.1296, 0.6332, 0.1955], ["H", "2i", 0.2346, 0.2912, 0.0042], ["H", "2i", 0.3102, 0.738, 0.1321], ["H", "2i", 0.3048, 0.0034, 0.6722], ["H", "2i", 0.4318, 0.8425, 0.9955], ["H", "2i", 0.406, 0.1538, 0.5535], ["H", "2i", 0.4843, 0.0941, 0.1879], ["S", "2i", 0.3675, 0.4424, 0.7228], ["S", "2i", 0.4843, 0.5615, 0.6441], ["I", "2i", 0.1903, 0.022, 0.8961]], "relaxed_in": "r²SCAN+rVV10", "starting_structure": "a measured one from the Crystallography Open Database"}, "values": {"r²SCAN_gap_without_the_coupling_eV": 0.97, "r²SCAN_gap_with_the_coupling_eV": 0.95, "valence_top_at": "near k = (0.08, 0.08, −0.08)", "conduction_bottom_at": "zone-boundary point k = (0.5, −0.5, 0)", "valence_spin_splitting_meV": 0, "valence_spin_splitting_coefficient_α_eV_Å": 0, "conduction_spin_splitting_meV": 0, "conduction_spin_splitting_coefficient_α_eV_Å": 0}, "ground_state": {"method": "r²SCAN+rVV10", "program": "dft", "energy_above_hull_meV_per_atom": 252, "magnetic_order": "none"}, "notes_on_the_results": {"notes": ["Without the coupling, the valence edge at Γ has three levels within 191 meV. With it, the second pair of levels there lies 74 meV lower than the first, and the third 229 meV lower. The closest fit to one threefold level has a split-off energy of 120 meV. That doesn't count as a value, since without the coupling another level lies only 219 meV beyond them, and may be among those pairs.", "Without the coupling, the conduction edge isn't a threefold level that lies clear of the other bands, so it gets no split-off energy."]}, "run_times": {"this_property": ["r²SCAN single point, 2 runs (80 atoms): 11 s (12 k-points) and 34 s (45 k-points) on 16 vCPUs (AMD EPYC).", "r²SCAN single point with band energies, 2 runs (80 atoms, 36 k-points): 40 s (bands at 31 k-points) and 71 s (bands at 117 k-points) on 16 vCPUs (AMD EPYC).", "r²SCAN+SOC single point with band energies (80 atoms, 20 k-points, with a search for the band edges over many further k-points): 63 s on 16 vCPUs (AMD EPYC).", "Together these used 58 vCPU-minutes."]}}